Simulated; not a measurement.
{"material": "amorphous SiO₂/largely crystalline HfO₂ with an oxide layer of 50% Ba and 50% Tl, at 10.9×10¹⁴ cations/cm²", "family": "thinner and thicker dipole layers between amorphous silica and largely crystalline hafnia", "design": {"dopant": "Tl", "codopant": "Ba", "share": 50, "cations": 12}, "added_cations_1e14_per_cm2": {"Ba": 5.44, "Tl": 5.44}, "method": "Learned potentials made this structure. NEP89 quenched the two films, and PET-MAD relaxed them, and then, with every mass set to 25 u, melted the middle of the stack at 5000 K, held it at 3200 K for 4.5 ps, cooled it to 1400 K in 9 ps and then to 100 K, and relaxed it. r²SCAN at 500 eV (PAW, Γ point, dipole correction) then relaxed it for up to 12 steps, towards 0.12 eV/Å. Atoms tagged 0 stayed where the potentials put them, and those tagged 2 moved as one body. The undoped stacks' and crystalline oxides' values were calculated beforehand in the DFT code, with the same PAW files. A threshold shift is the vacuum step of a blank, which is the same stack with a layer of HfO₂, less this stack's. The blank's layer has as many cations as this one. What HSE06 adds to the blank is taken from a blank with eight. No cell was tested for whether bonds still join the silica to the hafnia.", "check_against_measurements": "At this dose the method failed its check. With La, Al and Y, mean shifts from the blank were 0.37 V off, where predicting no shift gives 0.29, though the three came out in the measured order. From the stack with no layer, which wasn't the check's zero, they were 0.20 V off. The measured values were interpolated or scaled from other doses, and the other elements and quantities are unchecked at this one. No measured shift was compared for Ba. No measured shift was compared for Tl.", "limits": "There is no silicon channel, gate metal or fixed charge, and the layer was put at the interface by hand. The potentials have no explicit long-range electrostatics. PET-MAD's energies favour large dipoles more than r²SCAN's do, so it probably exaggerates differences between layers. The slab's free faces can set its gap. The melt's height is fixed by an assumed volume for each oxide, which the added thickness mostly repeats.", "note": "This is one small glass. Its step scatters from glass to glass by 0.6 to 1.2 V, depending on the layer, so only the mean of many is a prediction. A state's shares are as the DFT code divides it among the atoms, and another division would give other shares.", "zero_of_the_shifts": "The blank only adds HfO₂ to HfO₂, which should shift nothing, yet its vacuum step lies 0.41 ± 0.05 V from that of the stack with no layer, for an unknown cause. So the zero of these shifts is unsure by about that much, and those from the blank were mostly more negative than the measured ones.", "threshold_shift_of_all_cells_V": {"mean": -1.543, "standard_error": 0.081, "cells": 124, "mean_from_the_stack_with_no_layer": -1.138}, "r2SCAN": {"vacuum_step_hafnia_less_silica_eV": -0.159, "slab_gap_eV": 2.952, "highest_filled_state_shares": {"O": 0.67, "Si": 0.01, "Hf": 0.03, "Ba": 0.02, "Tl": 0.28}, "lowest_empty_state_shares": {"O": 0.28, "Si": 0.01, "Hf": 0.03, "Ba": 0.11, "Tl": 0.57}, "threshold_shift_V": -0.983, "largest_force_left_eV_per_angstrom": 0.095, "dopants": {"Ba": {"effective_coordination_number": 4.96, "oxygen_bond_angstrom": 2.64, "share_of_its_oxygens_on_Si": 0.57, "share_of_its_oxygens_on_Hf": 0.46}, "Tl": {"effective_coordination_number": 3.15, "oxygen_bond_angstrom": 2.528, "share_of_its_oxygens_on_Si": 0.47, "share_of_its_oxygens_on_Hf": 0.58}}, "Si_O_Si_bridges": 42, "oxygens_on_one_Si": 12, "O_O_bonds": 0}, "structure_from_the_learned_potentials": {"cell_angstrom": [10.5, 10.5, 31.0], "elements": "O O O O O O Si O Si Si Si O O O O O Si Si Si O O O O O O Si Si Si O O O Si O O O O Si O O O O Si O O O O Si Si O O Si Si O O Si O O O O O Si Si Si Si O O O Si O O O Si O O Hf O O Hf O Hf O O O Hf O Hf O O O O Hf O Hf Hf Hf Hf O O O O O O Hf O O O Hf O Hf O O O O Hf O O Hf Hf O O O Hf O O Hf O Hf O O O Hf Hf O O O Hf Hf O O O O Hf O O O Ba O Ba Tl O Tl Ba O O Tl Tl O O Tl O Ba Ba Ba Tl O", "tags": "101110011011010001010010011000100001011110010000100011110011111001010101211122122221221112212111211211222111121122221212211221122111221221112221111111111111111111111", "positions_angstrom": [[8.192, 2.212, 10.342], [5.072, 6.774, 6.569], [5.937, 5.727, 9.774], [10.077, 5.888, 12.096], [0.474, 8.341, 11.976], [7.881, 7.636, 6.232], [1.552, 8.604, 6.575], [8.616, 9.57, 11.634], [4.343, 5.418, 9.815], [4.148, 9.952, 6.407], [7.16, 9.734, 10.891], [3.834, 6.587, 10.837], [2.979, 3.093, 6.477], [2.344, 3.104, 12.485], [3.766, 5.393, 8.299], [9.77, 1.144, 8.664], [4.413, 2.364, 6.708], [1.914, 9.277, 18.198], [8.202, 1.289, 9.068], [7.982, 1.15, 17.261], [1.189, 4.68, 8.058], [5.832, 3.13, 6.4], [2.052, 6.951, 15.989], [2.469, 7.542, 7.439], [9.342, 5.638, 5.511], [0.811, 6.81, 11.608], [4.577, 0.792, 11.885], [9.357, 4.074, 5.958], [6.7, 7.83, 8.424], [0.802, 9.751, 7.438], [1.064, 6.598, 10.014], [0.252, 5.694, 8.919], [4.373, 0.968, 5.86], [9.897, 6.681, 7.919], [2.63, 5.498, 5.976], [8.293, 6.69, 10.298], [3.447, 0.871, 8.861], [7.882, 4.534, 11.916], [0.468, 10.086, 10.158], [10.492, 8.325, 15.264], [4.25, 4.91, 12.869], [7.42, 2.819, 6.68], [1.883, 1.278, 8.678], [6.402, 8.292, 10.866], [0.444, 3.66, 5.87], [4.423, 2.023, 8.296], [1.805, 4.212, 6.602], [0.62, 0.262, 8.677], [6.103, 0.172, 11.699], [3.784, 10.035, 8.0], [9.432, 7.019, 6.379], [6.34, 7.835, 6.846], [3.824, 0.208, 13.141], [9.817, 4.717, 9.855], [6.801, 7.092, 9.842], [3.874, 4.009, 10.445], [8.34, 2.939, 5.272], [7.462, 1.465, 7.613], [3.293, 8.456, 18.37], [3.756, 0.666, 10.448], [3.78, 3.574, 12.034], [8.865, 5.378, 11.072], [3.7, 6.395, 12.465], [3.541, 6.37, 7.024], [8.438, 3.956, 7.356], [7.522, 10.325, 9.443], [2.795, 9.296, 5.702], [0.538, 7.376, 16.442], [5.598, 9.187, 6.282], [10.134, 6.066, 16.748], [0.24, 7.899, 5.835], [10.244, 9.758, 11.614], [7.799, 3.101, 23.71], [3.65, 3.223, 20.066], [2.322, 6.59, 21.642], [9.001, 8.273, 22.073], [7.798, 10.102, 23.711], [3.96, 1.347, 24.207], [8.936, 4.846, 22.09], [1.295, 6.596, 25.302], [7.842, 1.349, 25.667], [10.327, 6.598, 23.908], [10.326, 3.098, 23.91], [7.652, 3.067, 21.516], [2.589, 4.847, 25.678], [1.295, 3.096, 25.303], [1.147, 4.832, 21.992], [4.012, 10.172, 20.245], [8.859, 1.385, 22.05], [7.842, 4.848, 25.666], [6.549, 3.095, 25.297], [3.716, 8.244, 21.975], [9.212, 4.847, 24.195], [2.228, 3.066, 21.562], [5.0, 4.843, 20.596], [7.809, 10.086, 21.58], [0.149, 1.346, 25.723], [1.187, 8.402, 21.849], [6.526, 1.08, 21.131], [5.403, 1.346, 25.728], [6.165, 3.256, 20.016], [1.351, 9.713, 19.703], [1.295, 10.095, 25.303], [0.148, 4.848, 25.724], [2.549, 6.6, 23.721], [6.459, 4.867, 21.964], [10.225, 4.899, 20.525], [1.035, 3.548, 19.796], [4.867, 1.543, 20.093], [10.325, 10.096, 23.912], [8.97, 9.75, 19.973], [3.735, 1.449, 22.048], [5.073, 10.096, 23.915], [6.549, 6.595, 25.296], [2.59, 1.35, 25.68], [5.402, 8.345, 25.728], [4.808, 8.215, 20.078], [9.212, 1.347, 24.195], [1.275, 1.299, 21.417], [2.547, 3.101, 23.72], [7.8, 6.6, 23.71], [7.51, 6.658, 21.573], [4.915, 2.393, 12.187], [2.59, 8.349, 25.677], [3.962, 8.346, 24.206], [6.462, 8.479, 21.456], [10.314, 8.266, 20.392], [5.402, 4.846, 25.728], [7.841, 8.348, 25.665], [8.82, 3.461, 19.933], [2.446, 10.166, 21.577], [6.472, 10.24, 17.324], [0.148, 8.345, 25.725], [5.073, 3.096, 23.915], [1.868, 10.489, 17.123], [6.549, 10.095, 25.297], [9.213, 8.346, 24.195], [0.954, 6.524, 20.059], [6.158, 6.424, 19.943], [6.105, 8.899, 18.718], [5.074, 6.595, 23.914], [3.96, 4.846, 24.207], [2.547, 10.102, 23.721], [3.68, 4.858, 22.121], [7.715, 9.004, 16.398], [3.657, 1.366, 15.858], [4.239, 7.522, 13.418], [9.36, 10.493, 15.293], [7.094, 3.211, 17.641], [0.136, 0.331, 12.717], [4.333, 7.237, 16.566], [2.205, 8.971, 14.012], [5.129, 10.006, 15.868], [0.596, 8.265, 17.875], [0.475, 4.891, 14.67], [6.288, 8.758, 14.021], [8.938, 6.626, 20.073], [5.175, 1.332, 18.112], [2.279, 4.936, 18.128], [3.659, 6.397, 20.071], [0.418, 2.504, 11.08], [7.782, 6.911, 17.71], [10.227, 1.376, 19.193], [7.569, 2.432, 12.692], [2.03, 6.421, 12.603]]}, "structure_after_r2SCAN": {"cell_angstrom": [10.5, 10.5, 31.0], "elements": "O O O O O O Si O Si Si Si O O O O O Si Si Si O O O O O O Si Si Si O O O Si O O O O Si O O O O Si O O O O Si Si O O Si Si O O Si O O O O O Si Si Si Si O O O Si O O O Si O O Hf O O Hf O Hf O O O Hf O Hf O O O O Hf O Hf Hf Hf Hf O O O O O O Hf O O O Hf O Hf O O O O Hf O O Hf Hf O O O Hf O O Hf O Hf O O O Hf Hf O O O Hf Hf O O O O Hf O O O Ba O Ba Tl O Tl Ba O O Tl Tl O O Tl O Ba Ba Ba Tl O", "tags": "101110011011010001010010011000100001011110010000100011110011111001010101211122122221221112212111211211222111121122221212211221122111221221112221111111111111111111111", "positions_angstrom": [[8.184, 2.21, 10.34], [5.072, 6.774, 6.569], [5.934, 5.742, 9.773], [10.063, 5.831, 12.086], [0.445, 8.31, 11.952], [7.881, 7.636, 6.232], [1.552, 8.604, 6.575], [8.629, 9.588, 11.612], [4.34, 5.444, 9.818], [4.148, 9.952, 6.407], [7.18, 9.746, 10.866], [3.837, 6.613, 10.839], [2.979, 3.093, 6.477], [2.375, 3.054, 12.458], [3.766, 5.393, 8.299], [9.77, 1.144, 8.664], [4.413, 2.364, 6.708], [1.881, 9.311, 17.933], [8.202, 1.289, 9.068], [8.017, 1.247, 17.136], [1.189, 4.68, 8.058], [5.832, 3.13, 6.4], [1.96, 6.891, 15.742], [2.469, 7.542, 7.439], [9.342, 5.638, 5.511], [0.785, 6.774, 11.619], [4.62, 0.826, 11.845], [9.357, 4.074, 5.958], [6.7, 7.83, 8.424], [0.802, 9.751, 7.438], [1.066, 6.57, 10.022], [0.252, 5.694, 8.919], [4.373, 0.968, 5.86], [9.897, 6.681, 7.919], [2.63, 5.498, 5.976], [8.298, 6.712, 10.296], [3.447, 0.871, 8.861], [7.812, 4.541, 11.842], [0.476, 10.044, 10.128], [10.464, 8.37, 15.038], [4.235, 4.912, 12.857], [7.42, 2.819, 6.68], [1.883, 1.278, 8.678], [6.398, 8.317, 10.852], [0.444, 3.66, 5.87], [4.423, 2.023, 8.296], [1.805, 4.212, 6.602], [0.62, 0.262, 8.677], [6.143, 0.229, 11.633], [3.784, 10.035, 8.0], [9.432, 7.019, 6.379], [6.34, 7.835, 6.846], [3.89, 0.252, 13.11], [9.792, 4.719, 9.825], [6.801, 7.105, 9.849], [3.852, 4.034, 10.428], [8.34, 2.939, 5.272], [7.462, 1.465, 7.613], [3.269, 8.505, 18.088], [3.762, 0.668, 10.437], [3.789, 3.579, 12.009], [8.846, 5.375, 11.049], [3.684, 6.401, 12.466], [3.541, 6.37, 7.024], [8.438, 3.956, 7.356], [7.554, 10.309, 9.411], [2.795, 9.296, 5.702], [0.461, 7.395, 16.207], [5.598, 9.187, 6.282], [10.037, 6.106, 16.509], [0.24, 7.899, 5.835], [10.255, 9.738, 11.587], [7.781, 3.154, 23.462], [3.633, 3.282, 19.82], [2.3, 6.642, 21.399], [8.991, 8.322, 21.821], [7.78, 10.155, 23.462], [3.942, 1.4, 23.959], [8.918, 4.902, 21.84], [1.277, 6.649, 25.054], [7.824, 1.402, 25.419], [10.309, 6.651, 23.66], [10.308, 3.151, 23.662], [7.647, 3.114, 21.279], [2.571, 4.9, 25.43], [1.277, 3.149, 25.055], [1.119, 4.888, 21.744], [3.995, 10.213, 20.003], [8.85, 1.438, 21.789], [7.824, 4.901, 25.417], [6.531, 3.148, 25.049], [3.7, 8.293, 21.725], [9.194, 4.9, 23.946], [2.211, 3.121, 21.325], [5.004, 4.897, 20.376], [7.801, 10.128, 21.339], [0.131, 1.4, 25.475], [1.171, 8.46, 21.586], [6.523, 1.11, 20.877], [5.385, 1.399, 25.48], [6.149, 3.3, 19.82], [1.339, 9.77, 19.43], [1.277, 10.148, 25.055], [0.13, 4.901, 25.476], [2.531, 6.653, 23.473], [6.44, 4.934, 21.742], [10.2, 4.96, 20.281], [1.024, 3.6, 19.557], [4.848, 1.592, 19.892], [10.307, 10.149, 23.663], [8.953, 9.791, 19.719], [3.724, 1.509, 21.795], [5.055, 10.149, 23.667], [6.531, 6.648, 25.048], [2.572, 1.403, 25.431], [5.384, 8.398, 25.48], [4.795, 8.267, 19.842], [9.194, 1.4, 23.947], [1.269, 1.35, 21.179], [2.529, 3.154, 23.472], [7.782, 6.653, 23.462], [7.499, 6.715, 21.331], [4.955, 2.429, 12.121], [2.572, 8.402, 25.428], [3.944, 8.399, 23.957], [6.448, 8.534, 21.214], [10.296, 8.314, 20.133], [5.384, 4.899, 25.48], [7.823, 8.401, 25.416], [8.794, 3.533, 19.686], [2.424, 10.208, 21.326], [6.512, 10.326, 17.161], [0.13, 8.398, 25.477], [5.055, 3.149, 23.667], [1.824, 10.496, 16.82], [6.531, 10.148, 25.049], [9.195, 8.399, 23.946], [0.946, 6.57, 19.804], [6.146, 6.478, 19.711], [6.098, 8.943, 18.495], [5.056, 6.648, 23.665], [3.942, 4.899, 23.958], [2.529, 10.156, 23.472], [3.659, 4.912, 21.873], [7.774, 9.104, 16.243], [3.7, 1.462, 15.732], [4.217, 7.516, 13.434], [9.462, 10.588, 15.233], [7.091, 3.298, 17.451], [0.186, 0.335, 12.652], [4.26, 7.139, 16.356], [2.225, 9.052, 13.947], [5.2, 10.128, 15.698], [0.571, 8.287, 17.629], [0.807, 4.765, 14.838], [6.329, 8.794, 13.96], [8.92, 6.683, 19.82], [5.194, 1.395, 17.917], [2.351, 4.945, 18.056], [3.638, 6.442, 19.82], [0.405, 2.519, 11.096], [7.723, 6.945, 17.47], [10.192, 1.432, 18.996], [7.542, 2.481, 12.692], [2.018, 6.392, 12.588]]}, "run_times": ["melt and quench of 2 cells with the learned potential PET-MAD, 64 runs (165 atoms): 3,746 to 5,618 s each on 4 vCPUs (AMD EPYC).", "r²SCAN relaxation, 124 runs (165 atoms): 135 to 843 s each on 16 vCPUs (AMD EPYC, Intel Xeon).", "HSE06 single point, 4 runs (165 atoms): 507 to 550 s each on 16 vCPUs (AMD EPYC)."]}